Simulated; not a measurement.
{"formula": "In2O3", "space_group": "Ia-3", "property": "a dopant's or impurity's charge states, levels and formation energy", "of": {"defect": "Ga on In's site", "site": ["In", "8a", 0, 0, 0]}, "series": ["Guests on In's site in In2O3 (Ia-3)", "Ga on In's site in different crystals"], "results": {"r²SCAN": {"method": {"name": "r²SCAN supercell at one k-point, searched from several starting structures in PBEsol, corrected for its size, and set against HSE06's band edges, with the energies of the states that are stable or nearly so from a larger supercell of 160 atoms", "program": "VASP 6.6.1 for the supercells and the alignment of the band edges, and our DFT code for the host's permittivities, gap in HSE06 and competing phases, with our own scripts for the search, the relaxations and the size correction", "known_error": "As it's run here, against 16 measured levels of s and p elements on a site (12 in Si or Ge), this method was 0.09 eV off on average, or 7% of the gap (34% at worst), where guessing mid-gap is 31% off. That passed our mark. It gave no value for 2 more. The tests of the method as it's run here weren't blind: the calculation, and our rules for which values count, were refined after results on those cases had been seen, though nothing was fitted to them. Formation energies were checked only for 8 interstitial 3d metals in Si, and were 0.43 eV (16%) from measured ones on average, and mostly too low.", "formation_energies": "They are VASP's, all raised by 0.07 eV, which is our DFT code's difference from it on single points at a charge of 0, each with its own elements. That is because VASP's PAW files here are lighter."}, "values": {"host_band_gap_in_HSE06_eV": 2.6, "stable_charges": [0], "further_charges_may_be_stable": true, "transition_levels": [], "formation_energy_with_fermi_level_at_valence_band_top_eV": {"0": 0.44}, "formation_energy_with_fermi_level_in_mid_gap_eV": 0.44, "growth_for_these_energies": {"favours_the_defect": "most", "chemical_potentials_from_elements_at_0_K_eV": {"Ga": -3.58, "In": -2.98}, "in_equilibrium_with": ["solid InGaO₃ from the Materials Project"]}}, "bader_charges": {"method": "Bader's partition of r²SCAN's density in our DFT code, on VASP's structures and spins, in units of e. They are usually much smaller than formal charges.", "by_the_cell's_charge": {"+2": {"guest": 1.99, "atom_that_it_replaces": 1.96, "nearest_neighbours": [{"element": "O", "count": 6, "mean_charge": -1.1, "in_the_perfect_crystal": -1.3}]}, "0": {"guest": 1.99, "atom_that_it_replaces": 1.96, "nearest_neighbours": [{"element": "O", "count": 6, "mean_charge": -1.3, "in_the_perfect_crystal": -1.3}]}}}, "second_code": {"method": "Our DFT code repeated the stable states in r²SCAN as single points on VASP's structures and spins, with its own PAW files and its own energies of the elements. It then searched each for a lower electronic state, with the spin free and the atoms held. The structures, the band edges, any change in a larger supercell and any hydrogen-like estimate are taken from the first calculation, so those aren't checked. For a localised carrier only the closed shell at its structure was repeated, since its energy is taken from that.", "formation_energy_from_the_elements_in_mid_gap": {"VASP_eV": -0.23, "dft_eV": -0.16, "difference_as_percent": 30.7}, "search_by_charge": {"+2": "It found no state more than 0.05 eV lower.", "0": "It found no state more than 0.05 eV lower."}}}, "HSE06": {"method": {"name": "HSE06 supercell at one k-point, with the atoms relaxed from where r²SCAN left them after a search in PBEsol, and also from where the other hybrid did, and corrected for its size, with r²SCAN's changes of energy in a larger supercell of 160 atoms", "program": "Our DFT code, after the semilocal runs in VASP 6.6.1, with our own scripts for the search, the relaxations and the size correction", "known_error": "As it's run here, against 18 measured levels of s and p elements on a site (13 in Si or Ge), this method was 0.08 eV off on average, or 9% of the gap (36% at worst), and mostly too high, where guessing mid-gap is 32% off. That passed our mark. The tests of the method as it's run here weren't blind: the calculation, and our rules for which values count, were refined after results on those cases had been seen, though nothing was fitted to them."}, "values": {"host_band_gap_eV": 2.61, "stable_charges": [0], "further_charges_may_be_stable": true, "transition_levels": []}}, "DD-RSH-CAM": {"method": {"name": "DD-RSH-CAM supercell at one k-point, with the atoms relaxed from where r²SCAN left them after a search in PBEsol, and also from where the other hybrid did, and corrected for its size, with r²SCAN's changes of energy in a larger supercell of 160 atoms", "program": "Our DFT code, after the semilocal runs in VASP 6.6.1, with our own scripts for the search, the relaxations and the size correction", "known_error": "As it's run here, against 16 measured levels of s and p elements on a site (13 in Si or Ge), this method was 0.10 eV off on average, or 10% of the gap (42% at worst), and mostly too high, where guessing mid-gap is 31% off. That passed our mark. It gave no value for 2 more. The tests of the method as it's run here weren't blind: the calculation, and our rules for which values count, were refined after results on those cases had been seen, though nothing was fitted to them."}, "values": {"host_band_gap_eV": 3.68, "stable_charges": null, "transition_levels": [{"charges": "+2/0", "above_valence_band_eV": null, "below_conduction_band_eV": null}]}}}, "agreement": "The functionals r²SCAN and HSE06 agree that this defect stays neutral, with no donor or acceptor level. Further charges may be stable in each. The defect has no settled list of charges in DD-RSH-CAM. No level has a value in two of them. Levels that aren't settled in DD-RSH-CAM are left out of this comparison, and may differ more. These results aren't independent: the hybrids start from r²SCAN's structures and spins, or from each other's, and try no other charge, and r²SCAN takes HSE06's band edges.", "formation_energy_from_the_elements_in_mid_gap": {"about": "The guest comes from its element at 0 K, and any atom that it replaces returns to its own, so no compound limits their chemical potentials. The Fermi level is in the middle of HSE06's gap, and each method has its own lowest charge there. The elements have r²SCAN's structures and magnetic orders in each method, but for weak moments and moves worth under 0.05 eV, and any change that r²SCAN found in a larger supercell is added in each. Unless it's noted otherwise, the r²SCAN and rev-vdW-DF2 values are VASP's, shifted by our DFT code's difference from it on single points in r²SCAN. The HSE06 value comes from the same code and supercells as its levels, with no dispersion forces. The rev-vdW-DF2 value comes from single points in VASP on r²SCAN's structures and spins, at each charge within 0.5 eV of the lowest in r²SCAN. HSE06's and rev-vdW-DF2's formation energies haven't been checked against measurements.", "r²SCAN": {"program": "VASP, shifted towards our DFT code", "charge": 0, "energy_eV": -0.16}, "HSE06": {"program": "our DFT code", "charge": 0, "energy_eV": -0.32, "by_charge_with_fermi_level_at_valence_band_top_eV": {"0": -0.32}}, "rev-vdW-DF2": {"program": "VASP, shifted towards our DFT code", "charge": 0, "energy_eV": -0.48}, "agreement": {"on_the_sign": "they agree", "spread_eV": 0.32, "spread_as_percent_of_the_mean_size": 100}}, "explaining_quantities": {"about": "These are for the first supercell, and the charges that came out stable, except those whose energy is only an estimate. Each functional relaxes from the last one's structure, and stops once it's predicted to gain under 8 meV more (16 in r²SCAN, after its first step), so distances may be a few hundredths of an Å off its own minimum, or still the last one's. One k-point can split bonds that should be equal, by as much as 6% for a soft centre in a narrow gap, and so a splitting of that size doesn't show a real distortion. A guest's move off its site may be false too. Orbitals are Kohn–Sham ones at the supercell's one k-point, which misses the band edges, and count from that functional's own valence-band top with no correction for the cell's charge, so they aren't transition levels. The nearest atoms needn't all be bonded.", "host_band_edges_on_r²SCAN's_structure_with_the_mean_potentials_aligned": {"r²SCAN": {"valence_band_top_eV": 0.0, "conduction_band_bottom_eV": 1.66}, "HSE06": {"valence_band_top_eV": -0.75, "conduction_band_bottom_eV": 1.85}}, "host_static_permittivity_in_r²SCAN_principal_values": [10.5, 10.5, 10.5], "r²SCAN": {"moments_and_shares": "within VASP's atomic spheres", "nearest_atoms_of_the_replaced_atom_Å": {"O": [2.18, 2.18, 2.18, 2.18, 2.18, 2.18]}, "by_charge": {"+2": {"is_settled": false, "nearest_atoms_Å": {"O": [1.9, 1.91, 1.96, 2.05, 2.05, 2.25]}, "guest_off_its_site_Å": 0.28, "largest_move_of_a_host_atom_Å": 1.36, "the_cell's_moment_μB": 0, "highest_filled_orbital": {"eV": -0.09, "percent_on_the_guest": 0}, "lowest_empty_orbital": {"eV": 2.38, "percent_on_the_guest": 1}}, "+1": {"is_settled": false, "nearest_atoms_Å": {"O": [2.0, 2.01, 2.04, 2.04, 2.05, 2.06]}, "guest_off_its_site_Å": 0.09, "largest_move_of_a_host_atom_Å": 0.23, "percent_of_the_trapped_carrier_on_the_guest": 0}, "0": {"no_atom_moved_in_this_functional": true, "nearest_atoms_Å": {"O": [2.03, 2.03, 2.04, 2.04, 2.04, 2.04]}, "guest_off_its_site_Å": 0.0, "largest_move_of_a_host_atom_Å": 0.16, "the_cell's_moment_μB": 0, "highest_filled_orbital": {"eV": -0.02, "percent_on_the_guest": 0}, "lowest_empty_orbital": {"eV": 2.55, "percent_on_the_guest": 1}}}}, "HSE06": {"moments_and_shares": "Hirshfeld's and Voronoi's, in our DFT code", "nearest_atoms_of_the_replaced_atom_Å": {"O": [2.18, 2.18, 2.18, 2.18, 2.18, 2.18]}, "by_charge": {"+2": {"is_settled": false, "nearest_atoms_Å": {"O": [1.87, 1.87, 1.89, 2.1, 2.12, 2.45]}, "guest_off_its_site_Å": 0.32, "largest_move_of_a_host_atom_Å": 1.62, "the_cell's_moment_μB": 0, "highest_filled_orbital": {"eV": 0.05, "percent_on_the_guest": 0}, "lowest_empty_orbital": {"eV": 3.34, "percent_on_the_guest": 1}}, "0": {"nearest_atoms_Å": {"O": [2.05, 2.05, 2.05, 2.05, 2.05, 2.05]}, "guest_off_its_site_Å": 0.0, "largest_move_of_a_host_atom_Å": 0.15, "the_cell's_moment_μB": 0, "highest_filled_orbital": {"eV": -0.02, "percent_on_the_guest": 0}, "lowest_empty_orbital": {"eV": 3.5, "percent_on_the_guest": 1}}}}, "DD-RSH-CAM": {"moments_and_shares": "Hirshfeld's and Voronoi's, in our DFT code", "nearest_atoms_of_the_replaced_atom_Å": {"O": [2.18, 2.18, 2.18, 2.18, 2.18, 2.18]}, "by_charge": {"+2": {"is_settled": false, "nearest_atoms_Å": {"O": [1.86, 1.86, 1.88, 2.12, 2.13, 2.49]}, "guest_off_its_site_Å": 0.33, "largest_move_of_a_host_atom_Å": 1.69, "the_cell's_moment_μB": 0, "highest_filled_orbital": {"eV": 0.05, "percent_on_the_guest": 0}, "lowest_empty_orbital": {"eV": 4.45, "percent_on_the_guest": 1}}, "0": {"is_settled": false, "nearest_atoms_Å": {"O": [2.05, 2.05, 2.05, 2.05, 2.05, 2.06]}, "guest_off_its_site_Å": 0.0, "largest_move_of_a_host_atom_Å": 0.15, "the_cell's_moment_μB": 0, "highest_filled_orbital": {"eV": -0.02, "percent_on_the_guest": 0}, "lowest_empty_orbital": {"eV": 4.61, "percent_on_the_guest": 1}}}}}, "structure": {"host": {"relaxed_in": "r²SCAN", "relaxed_by": "our DFT code", "cell": {"a": 10.157}, "sites": [["In", "8a", 0, 0, 0], ["In", "24d", 0.2839, 0, 0.25], ["O", "48e", 0.0954, 0.1401, 0.6322]], "starting_structure": "a measured one from the Crystallography Open Database"}, "defect_in_r²SCAN": {"supercell_vectors_Å": [[0.0, 0.0, -10.157], [0.0, 10.157, 0.0], [10.157, 0.0, 0.0]], "the_16_nearest_atoms_from_the_guest_by_charge_Å": {"+2, not settled": [["O", -0.97, 1.3, 0.99], ["O", 1.28, -1.01, 0.99], ["O", -0.17, -0.7, -1.82], ["O", -1.4, -1.34, 0.66], ["O", 1.27, 1.23, -1.05], ["O", -1.16, 0.48, -1.86], ["In", -2.28, -0.12, 2.28], ["In", -0.08, -2.63, 1.92], ["In", -2.63, 2.14, -0.16], ["In", 2.07, 0.02, -2.74], ["In", -0.02, 2.47, -2.46], ["In", 2.64, -2.38, -0.09], ["In", -0.07, 2.46, 2.63], ["In", 2.82, -0.06, 2.28], ["O", 1.25, 0.85, 3.39], ["In", 2.47, 2.81, -0.22]], "+1, not settled": [["O", -1.23, 0.82, -1.34], ["O", -0.81, 1.3, 1.3], ["O", 0.94, -1.38, -1.16], ["O", -1.27, -1.33, 0.88], ["O", 1.39, 1.25, -0.85], ["O", 1.3, -0.83, 1.37], ["In", -2.45, 2.12, 0.03], ["In", 0.04, 2.47, -2.15], ["In", -2.1, -0.06, 2.53], ["In", 2.24, 0.0, -2.46], ["In", 0.04, -2.59, 2.19], ["In", 2.62, -2.25, -0.02], ["In", -2.81, -0.06, -2.51], ["In", 0.07, 2.48, 2.87], ["In", -2.47, -2.91, 0.01], ["In", 2.58, 2.83, 0.03]], "0": [["O", 1.28, -0.86, 1.33], ["O", 1.33, 1.28, -0.86], ["O", -0.86, 1.33, 1.28], ["O", -1.28, 0.85, -1.33], ["O", -1.33, -1.29, 0.85], ["O", 0.86, -1.33, -1.29], ["In", -2.16, -0.03, 2.5], ["In", -2.5, 2.15, 0.02], ["In", 0.02, -2.5, 2.15], ["In", -0.03, 2.5, -2.16], ["In", 2.16, 0.02, -2.5], ["In", 2.5, -2.16, -0.03], ["In", 2.86, 0.01, 2.52], ["In", 2.52, 2.86, 0.0], ["In", 0.01, 2.52, 2.86], ["In", -2.86, -0.01, -2.52]]}}}, "notes": {"on all the methods": ["Charges from +2 to −2 were calculated, in a supercell of 80 atoms whose images lie 10.2 Å apart. There, at one mean-value k-point, away from Γ, VASP relaxed 61 defect structures with PBEsol, and then, with r²SCAN, the best at each charge that the defect held. A relaxation stops, often at its first step in the second functional, once it is predicted to gain under 4 meV more in the first or 8 meV in the second (16 after its first step), and that gain is counted. One that runs out of steps may have up to 50 meV left. The size correction (after Kumagai and Oba) uses a static permittivity of 10.5. Of the structures in PBEsol, 16 began from random distortions on the reported site, at charges of +2 and 0, and twelve of these came to no usable end. Where PBEsol left other forms near the best there, the lowest few were relaxed in r²SCAN too. That stage found no clearly lower state that is counted. Each of two sites of In had its own search through the charges. The numbers here are for the site In1, on which the defect costs least in r²SCAN, to within 0.1 eV, in mid-gap.", "The levels on the other site are only for information, and are from r²SCAN's energies in the first supercell, counted from HSE06's valence-band top. On In2 it costs 0.11 eV more in mid-gap, and has (+2/0) at 0.64 eV.", "An electron that might trap itself beside it wasn't sought.", "This Ga has no valence electron left to give once the defect's charge is 0, so at +2 the further holes are on the host's atoms.", "Only the nearest neighbours are listed, so longer bonds may be left out.", "An element's sites are numbered in the order in which the structure lists them.", "Every value leaves out spin–orbit coupling, which in r²SCAN hardly changes the host's gap.", "The host was relaxed with its symmetry kept. On a coarser k-mesh that both codes took, VASP's gap with the supercell's PAW files differs from our DFT code's in HSE06 by +0.003 eV (+0.1%), and in DD-RSH-CAM by −0.003 eV (−0.1%).", "DD-RSH-CAM's share of exact exchange comes from the electronic permittivity in r²SCAN, and wasn't made self-consistent. Fitted to the screening in the random-phase approximation on r²SCAN's bands, its inverse range is 1.40 Å⁻¹.", "The search can still miss a lower structure. In 91 settled defects of a random sample, twelve further random starting structures at each charge that they held lowered the least energy at some Fermi level by over 0.1 eV in 11, in r²SCAN's first supercell. The median of those falls was 0.4 eV (17% of the gap), and the largest 1.9 eV. Counting unstable charges too, 27 of 424 states fell by over 0.1 eV. This record's values include no such further random structures.", "To scale any error here, 0.1 eV is 3.8% of this crystal's gap in HSE06. The tests and other runs of ours that the methods' notes cite mostly used earlier builds of the programs."], "on r²SCAN": ["Aligned by the mean electrostatic potential, HSE06's valence-band top lies 0.75 eV below r²SCAN's, and its conduction-band bottom 0.19 eV above r²SCAN's, whose gap is 1.66 eV with the supercell's settings. Unless it is said below, a deep level stays put while those edges move, so its depth changes by that edge's shift.", "With r²SCAN, VASP also relaxed the states that are stable or nearly so in a larger supercell, of 160 atoms whose images lie 14.4 Å apart, and corrected them likewise. That changed their energies by −0.10 eV at +2, −0.04 eV at +1 with the hole trapped and −0.01 eV at 0. The results include those changes, while the structures and the relaxation that follows a capture are the first cell's. Any other charge takes the change of the nearest one that was repeated without a trapped carrier. Counting from the valence-band top, the first cell alone gave (+2/+1) unsettled at 0.08 eV; (+1/0) at 0.38 eV. Not all of that is settled.", "At a charge of 0, it has 6 O at 2.04 Å, where In had 6 O at 2.18 Å. At a charge of +2, it has 6 O at 1.90 to 2.25 Å, where In had 6 O at 2.18 Å, and lies 0.3 Å off the site, and one O atom has moved 1.4 Å off its site, and two O have formed a bond of 1.54 Å. At a charge of +1 the defect has the localised hole. 49% of its orbital is on one O, with 26% in all on two more O nearby. The first O's bond to Ga, of 2.03 Å, lengthens by 0.03 Å, and its 3 bonds to In, of 2.16 to 2.24 Å, lengthen by between 0.06 and 0.15 Å.", "The following capture's numbers are only for information, and aren't settled, since the energy of one of its two charges isn't. At a charge of +1 the defect can capture an electron from the conduction-band bottom, which frees 2.19 eV. The atoms then move, by 2.0 amu^½ Å in mass-weighted distance, and give 0.70 eV to phonons, so the emission peaks at 1.50 eV. Of that relaxation, 0.23 eV is the correction for the cell's size, mostly for the ions' polarisation beyond it. The motion and its forces are only those within the cell. By the forces that set off that motion, the phonons' mean energy is 50 meV, and so the Huang–Rhys factor is 14. That makes the band 0.44 eV wide at half its height in the cold, and 0.51 eV at 300 K. The two states' parabolas cross 0.80 eV up, which is the classical barrier to capture without light. Any error in HSE06's gap passes into these energies.", "At a charge of +2, some of the holes are in a bond between the host's own O atoms. In r²SCAN the lowest such bond that we found in the perfect crystal, calculated likewise, has its own level (+2/0) 0.33 eV above the valence-band top. The defect's state in r²SCAN lies 0.09 eV higher than it would with such holes in such bonds far away, so they are taken as the host's, and that method counts no charge from +2 up. A hole traps itself beside it by 0.41 eV, and in the perfect crystal by 0.34 eV, so the defect hardly binds it, and the energy and levels at a charge of +1 aren't counted. Whether a charge more positive than 0 is stable isn't known, since that turns on an energy that this method can't give.", "These numbers aren't settled, and are only for information. With the Fermi level at the valence-band top, the formation energy came out at −0.12 eV at a charge of +2 and 0.03 eV at +1. A localised carrier's energy is from an orbital of the distorted cell without it, and moves with its band edge from r²SCAN to HSE06. Counted from the valence-band top, the runs put the level (+2/+1) at 0.14 eV and the level (+1/0) at 0.41 eV.", "O₂ is taken as no richer than at 1000 K and 1 bar, and all else is at 0 K.", "HSE06 often makes so wide a gap too narrow, by a few tenths of an eV or, in the widest, by over 2 eV, so levels may lie further from one edge or both than is given, and one just inside the true gap may be missed. The edges' error also passes into the formation energies of charged states, and of those with a shallow or localised carrier.", "The chemical potentials rest on energies at 0 K in r²SCAN, by our DFT code, of the elements, the host and any competing phases, each relaxed within its symmetry and searched for lower magnetic states in small cells. Those phases were picked from lists of known and predicted crystals by earlier calculations and learned potentials' estimates, so one may have been missed. Unmeasured cells that seem to be only the host with a little of the guest weren't counted.", "The formation energy depends only on the difference between the two chemical potentials, and other pairs may give the same.", "Between the charges +2 and 0 this Ga's Bader charge changes by only 0.01 e, so the carriers that make that difference probably lie mostly on the host's atoms."], "on HSE06": ["Our DFT code then relaxed the perfect cell and four of the defect's structures in HSE06, on the same lattice. The perfect cell's atoms hardly moved. The valence-band top and the gap of 2.61 eV are HSE06's by our DFT code for the crystal's own cell, whose atoms were relaxed likewise, but on a k-mesh and with its symmetry kept. That hardly changed the gap.", "The study in r²SCAN has these doubts. At a charge of +2, some of the holes are in a bond between the host's own O atoms. In r²SCAN the lowest such bond that we found in the perfect crystal, calculated likewise, has its own level (+2/0) 0.33 eV above the valence-band top. The defect's state in r²SCAN lies 0.09 eV higher than it would with such holes in such bonds far away, so they are taken as the host's, and that method counts no charge from +2 up. A hole traps itself beside it by 0.41 eV, and in the perfect crystal by 0.34 eV, so the defect hardly binds it, and the energy and levels at a charge of +1 aren't counted. Whether a charge more positive than 0 is stable isn't known, since that turns on an energy that this method can't give. The hybrid started only from its structures and what those became in the other hybrid, so a level beside a charge of +1 isn't settled here either.", "At a charge of +2, some of the holes are in a bond between the host's own O atoms. In HSE06 the lowest such bond that we found in the perfect crystal, calculated likewise, has its own level (+2/0) 0.43 eV above the valence-band top. The defect's state in HSE06 lies only 0.05 eV lower than it would with such holes in such bonds far away, so they are taken as the host's, and that method counts no charge from +2 up. Whether a charge more positive than 0 is stable isn't known.", "At each structure's end our DFT code searched for a lower electronic state, with the net spin free. The atoms were held in that search, so it can miss a state that is lower only once they have moved. For the states that count it found none more than 0.03 eV lower.", "At a charge of +1 the defect was also relaxed from the structure and spin that it has in DD-RSH-CAM, which gave no clearly lower state that it holds tightly.", "With r²SCAN, VASP also relaxed the states that are stable or nearly so in a larger supercell, of 160 atoms whose images lie 14.4 Å apart, and corrected them likewise. That changed their energies by −0.10 eV at +2, −0.04 eV at +1 and −0.01 eV at 0. HSE06 wasn't run in that cell, and its energies at those charges are given the same changes. Any other charge takes the change of the nearest one that was repeated without a trapped carrier. Where its own hole is spread and not trapped, that state takes the change of the one without it.", "As the Fermi level rises through the gap, the defect's charge seems to go from +2 to 0. (+2/0) isn't settled, and came out 0.46 eV above the valence-band top and 2.15 eV below the conduction-band bottom. It takes more than one electron at once (negative U), and there the charge +1 lies 0.23 eV higher. No negative state was found to be stable in the gap.", "Counting from the valence-band top, the study from r²SCAN's energies, in the same gap, has (+2/+1) unsettled at 0.14 eV; (+1/0) at 0.41 eV. That study's energy at a charge of +1 isn't plain r²SCAN's, whose self-interaction tends to spread a carrier. The trapped hole's energy is taken from its orbital, as calculated in the same structure without that carrier. Not all of that study's levels are settled.", "At a charge of 0, it has 6 O at 2.05 Å, where In had 6 O at 2.18 Å. At a charge of +2, it has 5 O at 1.87 to 2.12 Å, where In had 6 O at 2.18 Å (of which 1 O is now 2.45 Å away), and lies 0.3 Å off the site, and one O atom has moved 1.6 Å off its site, and two O have formed a bond of 1.46 Å.", "The defect's own relaxation in HSE06 gained 0.14 eV at +2, 0.04 eV at +1 and 0.02 eV at 0. With self-interaction taken out, the study in r²SCAN traps a hole 0.41 eV from the valence-band top, at a charge of +1. Methods can differ by half an eV or more on such a carrier, even on one structure.", "The following capture's numbers are only for information, and aren't settled, since one of its two states isn't counted as stable. At a charge of +2 the defect can capture an electron from the conduction-band bottom, which frees 1.91 eV. Its luminescence isn't settled, since with the atoms held the charge of +1 didn't stay on the defect, so these numbers are only for information. The atoms then move, by 7.9 amu^½ Å in mass-weighted distance, and give 2.41 eV to phonons, which is more than that, so it gives off no light. Of that relaxation, 0.22 eV is the correction for the cell's size, mostly for the ions' polarisation beyond it. The motion and its forces are only those within the cell. Any error in HSE06's gap passes into these energies. So this capture's relaxation may include a step from one well to another, which one pair of parabolas doesn't describe, and no phonon energy, Huang–Rhys factor, barrier or width is given. This capture is at the level (+2/+1), 0.69 eV above the valence-band top and 1.91 eV below the conduction-band bottom. That isn't among the levels above, since the state at a charge of +1 misses being stable by 0.23 eV where it comes nearest. In that state, with one unpaired electron and 64% of the atoms' spin on one O, it has 6 O at 1.99 to 2.08 Å, where In had 6 O at 2.18 Å.", "HSE06 often makes so wide a gap too narrow, by a few tenths of an eV or, in the widest, by over 2 eV, so levels may lie further from one edge or both than is given, and one just inside the true gap may be missed."], "on DD-RSH-CAM": ["Our DFT code then relaxed the perfect cell and four of the defect's structures in DD-RSH-CAM, on the same lattice. The perfect cell's atoms moved by up to 0.01 Å, which gained 0.03 eV, and the defect's structures were given the same moves beforehand. The valence-band top and the gap of 3.68 eV are DD-RSH-CAM's by our DFT code for the crystal's own cell, whose atoms were relaxed likewise, but on a k-mesh and with its symmetry kept. That hardly changed the gap. DD-RSH-CAM's share of exact exchange falls from 100% at short range to 23% at long range, which is the inverse of the crystal's electronic permittivity, and is half way between at 0.3 Å.", "The study in r²SCAN has these doubts. At a charge of +2, some of the holes are in a bond between the host's own O atoms. In r²SCAN the lowest such bond that we found in the perfect crystal, calculated likewise, has its own level (+2/0) 0.33 eV above the valence-band top. The defect's state in r²SCAN lies 0.09 eV higher than it would with such holes in such bonds far away, so they are taken as the host's, and that method counts no charge from +2 up. A hole traps itself beside it by 0.41 eV, and in the perfect crystal by 0.34 eV, so the defect hardly binds it, and the energy and levels at a charge of +1 aren't counted. Whether a charge more positive than 0 is stable isn't known, since that turns on an energy that this method can't give. The hybrid started only from its structures and what those became in the other hybrid, so a level beside a charge of +1 isn't settled here either.", "At each structure's end our DFT code searched for a lower electronic state, with the net spin free. The atoms were held in that search, so it can miss a state that is lower only once they have moved. For the states that count it found none more than 0.03 eV lower.", "At a charge of +1 the defect was also relaxed from the structure and spin that it has in HSE06, which gave no clearly lower state that it holds tightly.", "With r²SCAN, VASP also relaxed the states that are stable or nearly so in a larger supercell, of 160 atoms whose images lie 14.4 Å apart, and corrected them likewise. That changed their energies by −0.10 eV at +2, −0.04 eV at +1 and −0.01 eV at 0. DD-RSH-CAM wasn't run in that cell, and its energies at those charges are given the same changes. Any other charge takes the change of the nearest one that was repeated without a trapped carrier. Where its own hole is spread and not trapped, that state takes the change of the one without it.", "As the Fermi level rises through the gap, the defect's charge seems to go from +2 to 0. (+2/0) isn't settled, and came out 1.37 eV above the valence-band top and 2.30 eV below the conduction-band bottom. It takes more than one electron at once, but there the charge +1 lies 0.07 eV higher, so near that a negative U isn't shown. No negative state was found to be stable in the gap.", "Counting from the valence-band top, the study from r²SCAN's energies, in HSE06's gap of 2.6 eV, has (+2/+1) unsettled at 0.14 eV; (+1/0) at 0.41 eV. That puts (+1/0) 2.19 eV below HSE06's conduction-band bottom. That study's energy at a charge of +1 isn't plain r²SCAN's, whose self-interaction tends to spread a carrier. The trapped hole's energy is taken from its orbital, as calculated in the same structure without that carrier. Not all of that study's levels are settled.", "At a charge of 0, it has 6 O at 2.05 Å, where In had 6 O at 2.18 Å. At a charge of +2, it has 5 O at 1.86 to 2.13 Å, where In had 6 O at 2.18 Å (of which 1 O is now 2.49 Å away), and lies 0.3 Å off the site, and one O atom has moved 1.7 Å off its site, and two O have formed a bond of 1.44 Å.", "The defect's own relaxation in DD-RSH-CAM gained 0.23 eV at +2, 0.21 eV at +1 and 0.02 eV at 0. With self-interaction taken out, the study in r²SCAN traps a hole 0.41 eV from the valence-band top, at a charge of +1. Methods can differ by half an eV or more on such a carrier, even on one structure.", "The following capture's numbers are only for information, and aren't settled, since one of its two states isn't counted as stable. At a charge of +2 the defect can capture an electron from the conduction-band bottom, which frees 2.23 eV. Its luminescence isn't settled, since with the atoms held the charge of +1 didn't stay on the defect, so these numbers are only for information. The atoms then rearrange, by 8.0 amu^½ Å in mass-weighted distance, and give 2.47 eV to phonons, which is more than that, so it gives off no light. Of that relaxation, 0.21 eV is the correction for the cell's size, mostly for the ions' polarisation beyond it. The motion and its forces are only those within the cell. An atom moves by 1.5 Å or more, even to the nearest copy of the final structure. Any error in DD-RSH-CAM's gap passes into these energies. So this capture's relaxation may include a step from one well to another, which one pair of parabolas doesn't describe, and no phonon energy, Huang–Rhys factor, barrier or width is given. This capture is at the level (+2/+1), 1.44 eV above the valence-band top and 2.23 eV below the conduction-band bottom. That isn't among the levels above, since the state at a charge of +1 misses being stable by 0.07 eV where it comes nearest. In that state, with one unpaired electron and 84% of the atoms' spin on one O, it has 6 O at 1.95 to 2.12 Å, where In had 6 O at 2.18 Å.", "In our tests on oxides of Zn, Cd or main-group metals, DD-RSH-CAM's gap was usually wider than the measured one, in nine of them by 0.7 eV on average. So this gap may be too wide, and levels may lie nearer one edge or both than is given.", "At a charge of +2, some of the holes are in a bond between the host's own O atoms. In DD-RSH-CAM the lowest such bond that we found in the perfect crystal, calculated likewise, has its own level (+2/0) 1.29 eV above the valence-band top."]}, "run_times": ["HSE06 single point, with a search for lower states, in our DFT code (80 atoms): 14 s on one H100.", "HSE06 relaxation, with a search for lower states, in our DFT code (80 atoms): 13 s on one H200.", "HSE06 band edges of the host in our DFT code (40 atoms): 54 s on 16 vCPUs (AMD EPYC).", "HSE06 relaxation of the host's own cell in our DFT code (40 atoms): 105 s on 8 vCPUs (AMD EPYC).", "HSE06 band edges of the host in our DFT code (40 atoms): 225 s on 8 vCPUs (Intel Xeon).", "HSE06 relaxation, with a search for lower states, in our DFT code, 4 runs (80 atoms): 15 to 25 s each on one H100.", "DD-RSH-CAM single point, with a search for lower states, in our DFT code (80 atoms): 454 s on 8 vCPUs (AMD EPYC).", "DD-RSH-CAM relaxation, with a search for lower states, in our DFT code, 3 runs (80 atoms): 398 to 2,165 s each on 8 vCPUs (AMD EPYC, Intel Xeon).", "DD-RSH-CAM band edges of the host in our DFT code (40 atoms): 102 s on 16 vCPUs (AMD EPYC).", "DD-RSH-CAM relaxation of the host's own cell in our DFT code (40 atoms): 226 s on 8 vCPUs (Intel Xeon).", "DD-RSH-CAM band edges of the host in our DFT code (40 atoms): 318 s on 8 vCPUs (AMD EPYC).", "DD-RSH-CAM relaxation, with a search for lower states, in our DFT code, 3 runs (80 atoms): 25 to 57 s each on one H100.", "HSE06 single point, with a search for lower states, in our DFT code (80 atoms): 15 s on one H200.", "HSE06 relaxation, with a search for lower states, in our DFT code (80 atoms): 1,514 s on 8 vCPUs (Intel Xeon).", "DD-RSH-CAM single point, with a search for lower states, in our DFT code (80 atoms): 24 s on one H100.", "HSE06 single point of a reference in our DFT code, 2 runs (1 to 4 atoms): 26 to 37 s each on 8 vCPUs (AMD EPYC).", "r²SCAN single point, with a search for lower states, in our DFT code, 4 runs (80 atoms): 42 to 51 s each on 8 vCPUs (AMD EPYC).", "r²SCAN single point of a reference in our DFT code, 2 runs (1 to 4 atoms): 4 s each on 8 vCPUs (AMD EPYC)."]}